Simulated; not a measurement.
{"formula": "Ag2CdZn3Ga2S8", "space_group": "P1", "property": "point defect", "of": {"defect": "Cd vacancy"}, "method": {"name": "HSE06 supercell at one k-point, with the atoms held where r²SCAN left them after a search in PBEsol, and corrected for its size", "program": "VASP 6.6.1, with our DFT code for the band gap and the permittivities, and pydefect 0.10.1 for the correction", "known_error": "This sort of defect wasn't checked systematically, but donors' levels deeper than 0.1 eV were 0.3 eV from measured ones on average, and anion vacancies' 0.5 eV; it binds localised holes less deeply than our study in r²SCAN, by up to 2 eV in the widest gaps."}, "notes": ["Charges from +4 to −2 were calculated, in a supercell of 64 atoms whose images lie 12.2 Å apart. There, at one mean-value k-point, away from Γ, VASP relaxed 45 defect structures with PBEsol, and then, with r²SCAN, the best at each charge that the defect held. A relaxation stops, often at its first step in the second functional, once it is predicted to gain under 4 meV more in the first or 8 meV in the second, and that gain is counted. One that runs out of steps may have up to 50 meV left. The size correction (after Kumagai and Oba) uses a static permittivity of 8.6 to 9.0 by axis.", "At a charge of 0 or above, the vacancy's holes can bond the anions around it in many ways. So further starting structures brought those anions together, or moved one towards the empty site. The most promising new structures, if any, were also relaxed in r²SCAN, and count where it finds them clearly lower. A still lower one isn't ruled out.", "Only the nearest neighbours are listed, so longer bonds may be left out.", "The remaining notes are on the crystal's structure and ground state.", "r²SCAN puts Cu's and Ag's filled d levels too high, so such a compound's gap is typically 0.6 to 1.1 eV too narrow, and can close."], "caution": "Some of these results are doubtful; see the notes after them.", "structure": {"cell": {"a": 6.421, "b": 6.683, "c": 7.917, "alpha": 90.15, "beta": 90.03, "gamma": 89.86}, "sites": [["Ag", "1a", 0, 0, 0], ["Ag", "1a", 0.4882, 0.3203, 0.515], ["Cd", "1a", 0.9903, 0.4999, 0.2605], ["Zn", "1a", 0.4889, 0.8412, 0.2557], ["Zn", "1a", 0.4868, 0.833, 0.7584], ["Zn", "1a", 0.9888, 0.4995, 0.7581], ["Ga", "1a", 0.4896, 0.3445, 1.0032], ["Ga", "1a", 0.985, 0.9879, 0.5137], ["S", "1a", 0.3424, 0.9647, 0.5087], ["S", "1a", 0.3532, 0.5067, 0.775], ["S", "1a", 0.3851, 0.5047, 0.2431], ["S", "1a", 0.3915, 0.0129, 0.0058], ["S", "1a", 0.8438, 0.3524, 0.9934], ["S", "1a", 0.8523, 0.8547, 0.2726], ["S", "1a", 0.8528, 0.823, 0.7412], ["S", "1a", 0.8839, 0.3138, 0.5241]], "relaxed_in": "r²SCAN", "starting_structure": "a calculated one from the Materials Project"}, "values": {"host_band_gap_eV": 2.66, "stable_charges": [2, 0, -2], "further_charges_may_be_stable": true, "transition_levels": [{"charges": "+2/0", "above_valence_band_eV": 0.45, "below_conduction_band_eV": 2.21}, {"charges": "0/-2", "above_valence_band_eV": 0.83, "below_conduction_band_eV": 1.84}]}, "ground_state": {"method": "r²SCAN", "program": "our DFT code", "energy_above_hull_meV_per_atom": 8, "magnetic_order": "none"}, "notes_on_the_results": {"notes": ["VASP then ran HSE06 on five of the defect's structures and on the perfect cell, with the atoms held. Those are the states that were stable in r²SCAN or might become so, and the hybrid hasn't tested any other charge. The valence-band top is the perfect cell's highest level, moved by r²SCAN's step from its k-point to the true top, and the gap of 2.7 eV is HSE06's by our DFT code.", "A hybrid can put a charge's structures and spins in another order than r²SCAN does, and tends to favour bonds between anions. So any other one that r²SCAN had relaxed was to be repeated too, if by r²SCAN's differences of energy it would come within 0.2 eV of being stable in HSE06, within 0.5 eV at a charge that HSE06 hadn't yet run, or within 0.8 eV where it has more such bonds than r²SCAN's choice. That added one run, at a charge of +2, but that changes none of the stable states. Two further states at a charge of +3 and +1 were left out, since r²SCAN holds their carriers only loosely. One of them may be stable all the same.", "As the Fermi level rises through the gap, the defect's charge goes from +2 to 0, then −2. (+2/0) lies 0.45 eV above the valence-band top and 2.21 eV below the conduction-band bottom. It takes more than one electron at once, and there the charge +1 lies at most 0.45 eV higher (which is what a free hole adds to the charge of 0), so the size of any negative U isn't known. (0/−2) lies 0.83 eV above the valence-band top and 1.84 eV below the conduction-band bottom. It takes more than one electron at once, but there the charge −1 lies 0.01 eV higher, so near that a negative U isn't shown.", "Counting from the valence-band top, the study from r²SCAN's energies, in the same gap, has (+2/−1) unsettled at 0.41 eV; (−1/−2) at 1.05 eV. That study's energy at a charge of −1 isn't plain r²SCAN's, whose self-interaction tends to spread a carrier. The trapped hole's energy is taken from its orbital, as calculated in the same structure without that carrier.", "At a charge of −2, its 4 nearest S (at first 2.51 to 2.54 Å away) move about 0.2 Å inwards. At a charge of 0, one S atom nearby moves 1.2 Å towards the site, and then has 1 S at 2.11 Å, 1 Zn at 2.37 Å and 1 Ag at 2.52 Å, while one other S atom moves 0.7 Å towards the site. At a charge of +2, one S atom nearby moves 3.0 Å, into the empty site, and then has 2 S at 2.09 to 2.19 Å.", "With self-interaction taken out, the study in r²SCAN traps a hole 1.05 eV from the valence-band top, at a charge of −1. Methods can differ by half an eV or more on such a carrier, even on one structure.", "HSE06 often makes so wide a gap too narrow, by a few tenths of an eV or, in the widest, by over 2 eV, so levels may lie further from one edge or both than is given, and one just inside the true gap may be missed."]}, "run_times": {"this_property": ["Our DFT code, r²SCAN single point (16 atoms, 36 k-points): 23 s on 4 vCPUs (AMD EPYC).", "Our DFT code, HSE06 single point with band energies (16 atoms, 36 k-points, bands at 1 k-point): 5.1 min on 16 vCPUs (AMD EPYC).", "Our DFT code, r²SCAN single point with band energies (16 atoms, 60 k-points, bands at 4 k-points): 17 s on 16 vCPUs (AMD EPYC).", "Our DFT code, r²SCAN DFPT Γ-point phonons, permittivity and Born charges with their ground state (16 atoms, 48 k-points, further k-points of its own for the field's response): 3.4 min on 16 vCPUs (AMD EPYC).", "pydefect, finite-size charge corrections, 52 runs: 2 to 4 s each on 4 vCPUs (AMD EPYC), summing to 2.0 min.", "Its runs, timed or not, include those on the perfect crystal, and the semilocal search for the defect's structures."]}}